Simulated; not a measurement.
{"formula": "Cu8AuAl2", "space_group": "C2/m", "property": "Mössbauer parameters", "of": {"nucleus": "197Au"}, "method": {"name": "r²SCAN", "program": "dft", "known_error": "Those of linear gold(I) were 11 to 38% too small, and those of square-planar gold(III) up to 1.9 mm/s off, most of all where the measured one is near zero."}, "notes": ["Spin–orbit coupling is left out, which can move the gradients at and beside Au. In our tests it moved some heavy elements' by next to nothing, and Bi's in Bi₂Se₃ by over half.", "Where the asymmetry is near 1, the signs and Vzz's axis say little.", "The line was fitted to shifts from −1.47 to +2.45 mm/s, so one outside that range may be further off."], "structure": {"cell": {"a": 13.233, "b": 3.684, "c": 5.921, "beta": 106.85}, "sites": [["Cu", "4i", 0.0929, 0, 0.4613], ["Cu", "4i", 0.1824, 0, 0.9098], ["Cu", "4i", 0.3573, 0, 0.8045], ["Cu", "4i", 0.4551, 0, 0.2821], ["Au", "2a", 0, 0, 0], ["Al", "4i", 0.2763, 0, 0.3496]], "relaxed_in": "r²SCAN", "starting_structure": "a calculated one from the Alexandria database"}, "values": {"sites": {"Au": {"isomer_shift_mm_per_s": null, "quadrupole_splitting_mm_per_s": 0.51, "Vzz_1e21_V_per_m2": 4.21, "asymmetry": 0.92, "Vzz_axis": "along b"}}}, "ground_state": {"method": "r²SCAN", "program": "dft", "energy_above_hull_meV_per_atom": 39, "magnetic_order": "none"}, "notes_on_the_results": {"notes": ["The parameters are for atoms at rest. Velocities are for the γ ray of 77.3 keV. The splitting has the sign of eQVzz, for the ground level's tabulated quadrupole moment Q of +547 mb (Stone, IAEA, INDC(NDS)-0833, 2021).", "At Au the isomer shift comes out as +2.64 mm/s.", "At Au, a coarser mesh of k-points changes the quadrupole splitting by 0.05 mm/s.", "By Löwdin's projections in the DFT code, Au's d orbitals hold 9.74 electrons, and dxy + dx²−y² − (dxz + dyz)/2 − dz² is −0.01, with z along the axis of Vzz. These counts move charge from anions to cations, so they compare only between sites with like neighbours, and to about 0.03 electron. A positive imbalance makes Vzz more positive, but uneven p orbitals, which aren't counted, often outweigh it.", "The isomer shift is against a source in Pt, from the density at the nucleus by a straight line that is fitted to the measured shifts of 12 sites. It misses those by nearly a fifth of their range, so the shift isn't given as a value."]}, "run_times": {"this_property": ["r²SCAN single point with electric field gradients (11 atoms, 1,440 k-points): 93 s on 16 vCPUs (Intel Xeon).", "r²SCAN single point with electric field gradients on a coarser k-mesh as a check (11 atoms, 756 k-points): 37 s on 4 vCPUs (Intel Xeon).", "r²SCAN single point (11 atoms, 756 k-points): 33 s on 16 vCPUs (AMD EPYC).", "Together these used 36 vCPU-minutes."]}}